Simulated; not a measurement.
{"subject": "A step of wet etching: the Si–Si bond of Si(OH)₃–SiH(SiH₃)₂, attacked in water by H₂O₂, as an oxidant, with 3 further water molecules", "context": "The cluster is a free molecule that stands for one site of silicon, with no lattice to hold it. The etchant is met in peroxide baths. Clusters and etchants are crossed systematically, so this needn't be a workable etch, and one step's rate isn't a film's etch rate.", "cluster_smiles": "O[Si:1](O)(O)[SiH:2]([SiH3])[SiH3]", "etchant_smiles": "[OH:3][OH:4]", "numbered_atoms": "1 is the centre, 2 leaves it, and 3 or an atom like it attacks, and parts from 4. Protons on N, O, S and halogens are free to move, so the names are of the starting forms.", "total_charge": 0, "method": {"search": "A learned potential (OrbMol-v2), with a correction for the solvent that we fitted to DFT, searched at random for the complexes, intermediates and saddles, with protons passing directly or by way of the other molecules. It kept only paths on which the named etchant breaks the named bond, though a water may bind the centre too, and which leave the cluster's other bonds whole. So an attack by another of the molecules, on another bond or on a capping group may be faster. Most of that search ran on a quicker network that we taught to copy the potential, which then refined the lowest. All structures are closed shells, so no path by way of radicals, or of the solid's own electrons and holes, was searched.", "structures_and_vibrations": "B3LYP-D4 in PySCF, in a C-PCM continuum of water with SMD's radii (but at least 2 Å for metals), then converged the lowest candidates, followed each saddle downhill to both its ends by relaxations in short steps, and gave the vibrations, by differences of its forces. Its basis is def2-SVP on H to F, and def2-TZVP on heavier atoms without the main groups' f functions, with diffuse functions on N, chalcogens and halogens. Every structure, vibration and energy here is from DFT or beyond. ", "energies": "Final energies are single points by PySCF, in the def2-TZVPD basis with density fitting, in SMD's continuum of water at 25 °C, with SMD18's radii for Br and I and at least 2 Å for each metal. Elements past Kr have def2's scalar-relativistic core potentials, and there is no other relativity, no spin–orbit coupling and no counterpoise correction. The second continuum is C-PCM, with 1.2 times the van der Waals radii (1.32 Å for H, and at least 2.4 Å for metals) and no surface tensions. The values in a vacuum are on the same structures. There most ions with two or more negative charges don't bind their last electrons, which only the basis holds in. CCSD(T) is a composite estimate of its basis limit in a vacuum, with ωB97M-V's solvation energy added: Hartree–Fock in quadruple zeta, MP2's correlation extrapolated from triple and quadruple zeta (both by PySCF), and Psi4's DLPNO-CCSD(T) less its local MP2 in triple zeta, with its normal cut-offs, but for a tight one on pairs and looser ones on triples. The bases are jun-cc-pV(n+d)Z for H, B to F and Al to Cl, cc-pwCVnZ for the d block, and aug-cc-pwCVnZ less its highest diffuse shell for the heavier p block, with core potentials from Cu on. The d block's outer cores and the heavier p block's d shells are correlated, and other cores are frozen. On 14 small reactions of ours, the local approximation was 0.014 eV (0.6% of their mean size) from canonical CCSD(T) on average, and at most 0.04 eV (3%), and bound every complex a little too weakly.", "charges_and_bond_orders": "Charges, Wiberg's bond orders (both in intrinsic atomic orbitals) and frontier levels are ωB97M-V's in SMD. Atoms are numbered by their lines in that point's own structure, and angles are in degrees.", "free_energies": "A free energy adds to each method's energy the zero-point and thermal terms of a rigid rotor and harmonic oscillator, with Grimme's free-rotor entropy for soft modes, at 1 mol/L. Each state is the lowest arrangement that was found for it, with no symmetry number or entropy of conformers, so values are for one bond. Changes of conformer and of hydrogen bonds, the moves of protons away from an intermediate's centre or within the reactants' and products' complexes, and a metal's uptake of water are all taken to be fast.", "barriers_and_rates": "The barrier is the largest rise in free energy along the path, from the separate reactants, their complex, or any intermediate that is reached before that rise's top. B3LYP-D4, with estimated thermal terms, judges which minima off the path are so reached. But where such a minimum seemed deep enough to raise the barrier, and its way in lay within about 30 kJ/mol of that top, ωB97M-V at 25 °C settles it for all methods. Every method's barrier is along the path that is lowest by ωB97M-V, which needn't be its own lowest. Rates are Eyring's, with no tunnelling or recrossing. The continuum is that of pure water at 25 °C at every temperature, which is a rough stand-in for a hot or concentrated bath, and its own entropy is counted in the energy. Bringing molecules together costs a gas's entropy here, so a barrier from the separate reactants probably grows too fast with temperature, by roughly 15 kJ/mol in 100 K, and these rates give no reliable activation energy."}, "known_errors": "These calculations missed their check against measurements, in every method. On 31 measured rates of molecules in water, ωB97M-V's barriers are 13 kJ/mol (17%) off on average, which is over a hundredfold in rate. It orders 49 of 53 clearly different pairs of molecules' rates rightly, but its differences are about as far off as the measured ones are large. Against 19 etch rates of Si, Ge and their compounds, each taken as one site's barrier, it's 27 kJ/mol (30%) off, and orders only 16 of 21 clear pairs rightly, so it doesn't predict selectivities. Its 22 activation energies are 30 kJ/mol (51%) too low on average. No molecule tested an oxidation, fluoride's attack on Si, or any bond of Si or Ge but Si–O, and nothing tested HfO₂, ZrO₂, a low-k film or any III–V compound but AlN. For Si–Si and Si–H bonds, ωB97M-V's barriers are 4 kJ/mol (5%) off on average against five etch rates of silicon, in baths with no oxidant. In our oxidations by peroxides, ωB97M-V is on average 14 kJ/mol (about 12% of the barrier) above CCSD(T) at 100 highest saddles whose O–O is over 1.7 Å, by up to 49, but on average level with it at 292 shorter ones. So a barrier with a long O–O is probably too high, and its choice between two mechanisms with unlike O–O lengths is unreliable. The products' complex is the lowest oxidised form that was found, which may lie further steps beyond the last saddle. In our own tests, three new searches in place of the one, with an earlier and less thorough way of following them up, moved 102 barriers by 4 kJ/mol (6%) on average, 13 of them by over 10, and by at most 26. Converging and vibrating the structures again in a triple-zeta basis on every atom moved 21 smaller cases' barriers by 1.2 kJ/mol (1.4%) on average, and by at most 4. The forces leave out the grid's response. Adding it, on a finer grid, moved 34 structures' free energies by 0.3 kJ/mol on average (0.4% of a typical barrier), and by at most 3.", "separate_reactants": {"about": "The zero of every level is the cluster alone at 1 mol/L, and the etchant together with its waters at 1 mol/L, each in the continuum.", "cluster": {"centre": "Si2", "centre's_charge": 1.58, "centre's_neighbours": [{"atoms": "Si2–Si5", "group": "SiH(Si)(Si), which leaves", "length_ang": 2.336, "bond_order": 0.88, "charge": -0.1}, {"atoms": "Si2–O1", "group": "OH", "length_ang": 1.648, "bond_order": 0.77, "charge": -0.91, "hydrogen_bonds_accepted": 0, "angle_from_the_leaving_atom": 106}, {"atoms": "Si2–O3", "group": "OH", "length_ang": 1.649, "bond_order": 0.74, "charge": -0.91, "hydrogen_bonds_accepted": 0, "angle_from_the_leaving_atom": 112}, {"atoms": "Si2–O4", "group": "OH", "length_ang": 1.648, "bond_order": 0.74, "charge": -0.91, "hydrogen_bonds_accepted": 0, "angle_from_the_leaving_atom": 114}], "highest_filled_eV": -9.696, "lowest_empty_eV": 0.729, "imaginary_modes_counted_as_real_per_cm": ["27i"]}, "etchant_with_its_waters": {"molecules": "H₂O₂ + 3 H₂O", "highest_filled_eV": -10.452}}, "mechanism": "oxidation in several steps", "lowest_path_found": [{"point": "the reactants' complex", "molecules": "Si₄H₁₀O₃ + H₂O₂ + 3 H₂O", "free_energy_at_25_C_kJ_per_mol": {"ωB97M-V": 17.8, "PBE0-D3(BJ)": 14.6, "r²SCAN-D4": 13.1, "LC-ωPBE-D3(BJ)": 20.6, "ωB97M-V in C-PCM": 15.5}, "energy_without_thermal_terms_by_ωB97M-V_kJ_per_mol": -46.1, "centre": "Si2", "centre's_charge": 1.53, "centre's_neighbours": [{"atoms": "Si2–Si5", "group": "SiH(Si)(Si), which leaves", "length_ang": 2.332, "bond_order": 0.91, "charge": -0.06}, {"atoms": "Si2–O1", "group": "OH", "length_ang": 1.645, "bond_order": 0.78, "charge": -0.93, "hydrogen_bonds_accepted": 0, "angle_from_the_leaving_atom": 108}, {"atoms": "Si2–O3", "group": "OH", "length_ang": 1.658, "bond_order": 0.72, "charge": -0.91, "hydrogen_bonds_accepted": 1, "angle_from_the_leaving_atom": 112}, {"atoms": "Si2–O4", "group": "OH", "length_ang": 1.65, "bond_order": 0.77, "charge": -0.92, "hydrogen_bonds_accepted": 0, "angle_from_the_leaving_atom": 110}]}, {"point": "saddle 1", "what": "Between the two ends of its descents, Si2–O9 forms and H28 moves from O9 to O11.", "unstable_mode_per_cm": "300i", "that_mode_mostly_changes": ["O9–H28", "O11–H28"], "free_energy_at_25_C_kJ_per_mol": {"ωB97M-V": 73.1, "PBE0-D3(BJ)": 71.5, "r²SCAN-D4": 59.4, "LC-ωPBE-D3(BJ)": 75.6, "ωB97M-V in C-PCM": 73.4}, "energy_without_thermal_terms_by_ωB97M-V_kJ_per_mol": 6.6, "note": "By ωB97M-V, with the thermal terms, it lies under a neighbouring minimum, and so is no barrier from that side.", "centre": "Si2", "centre's_charge": 1.54, "centre's_neighbours": [{"atoms": "Si2–Si5", "group": "SiH(Si)(Si), which leaves", "length_ang": 2.357, "bond_order": 0.85, "charge": -0.09}, {"atoms": "Si2–O1", "group": "OH", "length_ang": 1.684, "bond_order": 0.69, "charge": -0.87, "hydrogen_bonds_accepted": 1, "angle_from_the_leaving_atom": 121}, {"atoms": "Si2–O3", "group": "OH", "length_ang": 1.7, "bond_order": 0.66, "charge": -0.87, "hydrogen_bonds_accepted": 1, "angle_from_the_leaving_atom": 118}, {"atoms": "Si2–O4", "group": "OH", "length_ang": 1.729, "bond_order": 0.63, "charge": -0.95, "hydrogen_bonds_accepted": 0, "angle_from_the_leaving_atom": 98}, {"atoms": "Si2–O9", "group": "O(O)", "length_ang": 1.972, "bond_order": 0.36, "charge": -0.45, "hydrogen_bonds_accepted": 1, "angle_from_the_leaving_atom": 87}], "other_changing_bonds": [{"atoms": "O9–H28", "length_ang": 1.273, "bond_order": 0.36}, {"atoms": "O11–H28", "length_ang": 1.152, "bond_order": 0.48}]}, {"point": "intermediate 1", "what": "an adduct", "molecules": "Si₄H₁₁O₅⁻ + H₃O⁺ + 2 H₂O", "free_energy_at_25_C_kJ_per_mol": {"ωB97M-V": 75.4, "PBE0-D3(BJ)": 73.7, "r²SCAN-D4": 61.8, "LC-ωPBE-D3(BJ)": 78.3, "ωB97M-V in C-PCM": 77.2}, "energy_without_thermal_terms_by_ωB97M-V_kJ_per_mol": 5.7, "centre": "Si2", "centre's_charge": 1.54, "centre's_neighbours": [{"atoms": "Si2–Si5", "group": "SiH(Si)(Si), which leaves", "length_ang": 2.357, "bond_order": 0.84, "charge": -0.09}, {"atoms": "Si2–O1", "group": "OH", "length_ang": 1.693, "bond_order": 0.68, "charge": -0.87, "hydrogen_bonds_accepted": 1, "angle_from_the_leaving_atom": 120}, {"atoms": "Si2–O3", "group": "OH", "length_ang": 1.699, "bond_order": 0.66, "charge": -0.87, "hydrogen_bonds_accepted": 1, "angle_from_the_leaving_atom": 120}, {"atoms": "Si2–O4", "group": "OH", "length_ang": 1.741, "bond_order": 0.61, "charge": -0.95, "hydrogen_bonds_accepted": 0, "angle_from_the_leaving_atom": 96}, {"atoms": "Si2–O9", "group": "O(O)", "length_ang": 1.918, "bond_order": 0.4, "charge": -0.48, "hydrogen_bonds_accepted": 1, "angle_from_the_leaving_atom": 89}]}, {"point": "saddle 2", "what": "Between the two ends of its descents, H30 moves from O12 to O3.", "unstable_mode_per_cm": "450i", "that_mode_mostly_changes": ["O3–H30", "O12–H30"], "free_energy_at_25_C_kJ_per_mol": {"ωB97M-V": 77.5, "PBE0-D3(BJ)": 72.4, "r²SCAN-D4": 57.7, "LC-ωPBE-D3(BJ)": 79.9, "ωB97M-V in C-PCM": 80.5}, "energy_without_thermal_terms_by_ωB97M-V_kJ_per_mol": 17.2, "centre": "Si2", "centre's_charge": 1.55, "centre's_neighbours": [{"atoms": "Si2–Si5", "group": "SiH(Si)(Si), which leaves", "length_ang": 2.368, "bond_order": 0.81, "charge": -0.09}, {"atoms": "Si2–O1", "group": "OH", "length_ang": 1.685, "bond_order": 0.71, "charge": -0.9, "hydrogen_bonds_accepted": 0, "angle_from_the_leaving_atom": 129}, {"atoms": "Si2–O3", "group": "OH", "length_ang": 1.73, "bond_order": 0.59, "charge": -0.79, "hydrogen_bonds_accepted": 1, "angle_from_the_leaving_atom": 116}, {"atoms": "Si2–O4", "group": "OH", "length_ang": 1.757, "bond_order": 0.56, "charge": -0.91, "hydrogen_bonds_accepted": 1, "angle_from_the_leaving_atom": 92}, {"atoms": "Si2–O9", "group": "O(O)", "length_ang": 1.804, "bond_order": 0.52, "charge": -0.54, "hydrogen_bonds_accepted": 1, "angle_from_the_leaving_atom": 85}], "other_changing_bonds": [{"atoms": "O3–H30", "length_ang": 1.24, "bond_order": 0.38}, {"atoms": "O12–H30", "length_ang": 1.177, "bond_order": 0.45}]}, {"point": "intermediate 2", "what": "an adduct", "molecules": "Si₄H₁₂O₅ + 3 H₂O", "free_energy_at_25_C_kJ_per_mol": {"ωB97M-V": 53.3, "PBE0-D3(BJ)": 58.1, "r²SCAN-D4": 47.0, "LC-ωPBE-D3(BJ)": 61.0, "ωB97M-V in C-PCM": 51.8}, "energy_without_thermal_terms_by_ωB97M-V_kJ_per_mol": -11.5, "centre": "Si2", "centre's_charge": 1.51, "centre's_neighbours": [{"atoms": "Si2–Si5", "group": "SiH(Si)(Si), which leaves", "length_ang": 2.352, "bond_order": 0.85, "charge": -0.06}, {"atoms": "Si2–O1", "group": "OH", "length_ang": 1.673, "bond_order": 0.71, "charge": -0.89, "hydrogen_bonds_accepted": 1, "angle_from_the_leaving_atom": 122}, {"atoms": "Si2–O3", "group": "OH₂", "length_ang": 2.021, "bond_order": 0.32, "charge": -0.71, "hydrogen_bonds_accepted": 0, "angle_from_the_leaving_atom": 87}, {"atoms": "Si2–O4", "group": "OH", "length_ang": 1.668, "bond_order": 0.72, "charge": -0.91, "hydrogen_bonds_accepted": 0, "angle_from_the_leaving_atom": 122}, {"atoms": "Si2–O9", "group": "O(O)", "length_ang": 1.756, "bond_order": 0.59, "charge": -0.57, "hydrogen_bonds_accepted": 0, "angle_from_the_leaving_atom": 87}], "imaginary_modes_counted_as_real_per_cm": ["45i"]}, {"point": "saddle 3", "what": "Between the two ends of its descents, Si5–O8 forms, Si2–Si5 breaks, O8–O9 breaks, H13 moves from O1 to O11 and H27 moves from O11 to O9.", "unstable_mode_per_cm": "459i", "that_mode_mostly_changes": ["O8–O9", "Si5–O8"], "free_energy_at_25_C_kJ_per_mol": {"ωB97M-V": 103.0, "PBE0-D3(BJ)": 88.0, "r²SCAN-D4": 51.8, "LC-ωPBE-D3(BJ)": 125.3, "ωB97M-V in C-PCM": 101.1}, "energy_without_thermal_terms_by_ωB97M-V_kJ_per_mol": 38.6, "centre": "Si2", "centre's_charge": 1.65, "centre's_neighbours": [{"atoms": "Si2–Si5", "group": "SiH(Si)(Si), which leaves", "length_ang": 2.462, "bond_order": 0.62, "charge": -0.01}, {"atoms": "Si2–O1", "group": "OH₂", "length_ang": 1.749, "bond_order": 0.53, "charge": -0.73, "hydrogen_bonds_accepted": 0, "angle_from_the_leaving_atom": 111}, {"atoms": "Si2–O3", "group": "OH", "length_ang": 1.701, "bond_order": 0.62, "charge": -0.89, "hydrogen_bonds_accepted": 1, "angle_from_the_leaving_atom": 90}, {"atoms": "Si2–O4", "group": "OH", "length_ang": 1.67, "bond_order": 0.73, "charge": -0.91, "hydrogen_bonds_accepted": 0, "angle_from_the_leaving_atom": 139}, {"atoms": "Si2–O8", "group": "O(O)", "length_ang": 1.711, "bond_order": 0.65, "charge": -0.59, "hydrogen_bonds_accepted": 0, "angle_from_the_leaving_atom": 70}], "other_changing_bonds": [{"atoms": "O1–H13", "length_ang": 1.028, "bond_order": 0.64}, {"atoms": "Si5–O8", "length_ang": 2.458, "bond_order": 0.19}, {"atoms": "O8–O9", "length_ang": 1.673, "bond_order": 0.75}, {"atoms": "O11–H13", "length_ang": 1.533, "bond_order": 0.19}]}, {"point": "the products' complex", "molecules": "Si₄H₁₀O₄ + 4 H₂O", "free_energy_at_25_C_kJ_per_mol": {"ωB97M-V": -514.2, "PBE0-D3(BJ)": -494.9, "r²SCAN-D4": -508.5, "LC-ωPBE-D3(BJ)": -503.8, "ωB97M-V in C-PCM": -513.7}, "energy_without_thermal_terms_by_ωB97M-V_kJ_per_mol": -579.9, "centre": "Si2", "centre's_charge": 1.93, "centre's_neighbours": [{"atoms": "Si2–Si5", "group": "SiH(O)(Si)(Si), which leaves", "length_ang": 3.151, "bond_order": 0, "charge": 0.69}, {"atoms": "Si2–O1", "group": "OH", "length_ang": 1.644, "bond_order": 0.72, "charge": -0.91, "hydrogen_bonds_accepted": 1}, {"atoms": "Si2–O3", "group": "OH", "length_ang": 1.631, "bond_order": 0.77, "charge": -0.93, "hydrogen_bonds_accepted": 0}, {"atoms": "Si2–O4", "group": "OH", "length_ang": 1.621, "bond_order": 0.79, "charge": -0.94, "hydrogen_bonds_accepted": 0}, {"atoms": "Si2–O8", "group": "O(Si)", "length_ang": 1.635, "bond_order": 0.71, "charge": -1.01, "hydrogen_bonds_accepted": 0}]}], "barrier": {"at_25_C_kJ_per_mol": {"ωB97M-V": 103.0, "PBE0-D3(BJ)": 88.0, "r²SCAN-D4": 61.8, "LC-ωPBE-D3(BJ)": 125.3, "ωB97M-V in C-PCM": 101.1}, "range_over_the_methods_kJ_per_mol": 63.5, "that_range_as_percent_of_ωB97M-V's_barrier": 62, "by_ωB97M-V_it_runs": "from the separate reactants to saddle 3", "its_parts_by_ωB97M-V_kJ_per_mol": {"energy_in_a_vacuum": -33.7, "the_continuum": 72.3, "zero_point_energy": 4.5, "thermal_enthalpy": -4.6, "minus_T_times_entropy": 64.5}, "the_same_rise_by_the_structures'_B3LYP-D4_kJ_per_mol": 88.0}, "rates": [{"celsius": 25, "barrier_by_ωB97M-V_kJ_per_mol": 103.0, "log10_of_the_rate_per_second_with_1_mol_per_L_of_etchant": {"ωB97M-V": -5.3, "PBE0-D3(BJ)": -2.6, "r²SCAN-D4": 2.0, "LC-ωPBE-D3(BJ)": -9.2, "ωB97M-V in C-PCM": -4.9}, "log10_of_the_dilute_rate_constant_from_the_separate_reactants_by_ωB97M-V_L_per_mol_s": -5.3}, {"celsius": 80, "barrier_by_ωB97M-V_kJ_per_mol": 115.0, "log10_of_the_rate_per_second_with_1_mol_per_L_of_etchant": {"ωB97M-V": -4.1, "PBE0-D3(BJ)": -1.9, "r²SCAN-D4": 2.0, "LC-ωPBE-D3(BJ)": -7.4, "ωB97M-V in C-PCM": -3.9}}], "another_path": {"mechanism": "oxidation in several steps", "points": ["the reactants' complex", "saddle 1", "intermediate 1", {"point": "saddle 4", "what": "Between the two ends of its descents, Si5–O9 forms, Si2–Si5 breaks, O8–O9 breaks, H26 moves from O10 to O12 and H30 moves from O12 to O8.", "unstable_mode_per_cm": "482i", "that_mode_mostly_changes": ["O8–O9", "Si5–O9"], "free_energy_at_25_C_kJ_per_mol": {"ωB97M-V": 108.5, "PBE0-D3(BJ)": 92.4, "r²SCAN-D4": 53.2, "LC-ωPBE-D3(BJ)": 132.0, "ωB97M-V in C-PCM": 114.4}, "energy_without_thermal_terms_by_ωB97M-V_kJ_per_mol": 40.7, "centre": "Si2", "centre's_charge": 1.66, "centre's_neighbours": [{"atoms": "Si2–Si5", "group": "SiH(Si)(Si), which leaves", "length_ang": 2.472, "bond_order": 0.6, "charge": -0.06}, {"atoms": "Si2–O1", "group": "OH", "length_ang": 1.675, "bond_order": 0.71, "charge": -0.92, "hydrogen_bonds_accepted": 0, "angle_from_the_leaving_atom": 127}, {"atoms": "Si2–O3", "group": "OH", "length_ang": 1.713, "bond_order": 0.61, "charge": -0.94, "hydrogen_bonds_accepted": 0, "angle_from_the_leaving_atom": 90}, {"atoms": "Si2–O4", "group": "OH", "length_ang": 1.697, "bond_order": 0.63, "charge": -0.85, "hydrogen_bonds_accepted": 1, "angle_from_the_leaving_atom": 118}, {"atoms": "Si2–O9", "group": "O(O)", "length_ang": 1.741, "bond_order": 0.59, "charge": -0.57, "hydrogen_bonds_accepted": 1, "angle_from_the_leaving_atom": 72}], "other_changing_bonds": [{"atoms": "Si5–O9", "length_ang": 2.532, "bond_order": 0.18}, {"atoms": "O8–O9", "length_ang": 1.67, "bond_order": 0.74}, {"atoms": "O10–H26", "length_ang": 1.028, "bond_order": 0.65}, {"atoms": "O12–H26", "length_ang": 1.548, "bond_order": 0.18}]}, "the products' complex"], "barrier_at_25_C_kJ_per_mol": {"ωB97M-V": 108.5, "PBE0-D3(BJ)": 92.4, "r²SCAN-D4": 61.8, "LC-ωPBE-D3(BJ)": 132.0, "ωB97M-V in C-PCM": 114.4}}, "net_reaction": {"about": "That bond's reaction with the neutral reagent, between separate molecules in the continuum with no explicit water, each at 1 mol/L but for water, which is pure. The path's own products may differ from these, as by taking up water. Against eight measured equilibria, ωB97M-V's net reactions are 28 kJ/mol (109%) too favourable for the four in which HF replaces a borate's OH, and 6 (47%) off on average for the rest.", "smiles": "OO + O[Si](O)(O)[SiH]([SiH3])[SiH3] >> O + O[Si](O)(O)O[SiH]([SiH3])[SiH3]", "free_energy_at_25_C_kJ_per_mol": {"ωB97M-V": -519.7, "PBE0-D3(BJ)": -494.8, "r²SCAN-D4": -509.5, "LC-ωPBE-D3(BJ)": -509.3, "CCSD(T)": -529.1, "ωB97M-V in C-PCM": -521.4}, "energy_without_thermal_terms_by_ωB97M-V_kJ_per_mol": -538.6}, "starts_in_the_search": 8323, "series": ["Si(OH)₃ bound to a larger piece of Si or SiGe, in which what changes is the group that leaves", "Si(OH)₃–SiH(SiH₃)₂ with each etchant"], "structures_ang": {"the separate cluster": ["O -1.381 2.218 0.882", "Si -0.405 0.954 1.290", "O -1.230 -0.240 2.071", "O 0.688 1.365 2.454", "Si 0.553 0.209 -0.707", "Si 1.963 -1.601 -0.222", "Si -1.166 -0.459 -2.157", "H -1.867 2.693 1.576", "H -1.973 -0.663 1.614", "H 1.328 2.066 2.258", "H 1.340 1.311 -1.327", "H 3.032 -1.197 0.729", "H 2.603 -2.125 -1.457", "H 1.169 -2.695 0.398", "H -2.000 -1.490 -1.484", "H -2.035 0.695 -2.509", "H -0.618 -1.040 -3.411"], "the reactants' complex": ["O -1.220 -1.238 0.306", "Si -1.033 0.394 0.393", "O 0.582 0.765 0.349", "O -1.567 1.021 1.822", "Si -2.187 1.357 -1.391", "Si -1.898 3.682 -1.308", "Si -1.252 0.493 -3.363", "O 1.704 0.472 2.826", "O 0.505 -0.048 3.438", "O 2.728 -2.685 0.737", "O 2.163 -0.733 -1.169", "O 0.404 -2.427 2.165", "H -0.697 -1.777 0.951", "H 1.163 0.230 -0.266", "H -0.999 0.782 2.588", "H -3.637 1.020 -1.332", "H -2.477 4.242 -0.058", "H -2.550 4.347 -2.467", "H -0.447 4.001 -1.339", "H 0.208 0.772 -3.380", "H -1.863 1.112 -4.569", "H -1.449 -0.978 -3.439", "H 1.397 0.672 1.902", "H 0.486 -0.991 3.113", "H 2.913 -3.575 0.393", "H 3.521 -2.444 1.243", "H 2.385 -1.479 -0.564", "H 1.682 -1.137 -1.908", "H 1.262 -2.598 1.702", "H 0.175 -3.250 2.624"], "saddle 1": ["O -1.127 1.523 0.859", "Si 0.328 1.046 0.159", "O 1.451 0.244 1.151", "O 1.009 2.628 0.307", "Si 0.544 0.823 -2.178", "Si 2.543 -0.251 -2.774", "Si -1.281 -0.280 -3.147", "O 0.336 -1.740 -0.278", "O -0.574 -0.707 0.142", "O -3.025 0.499 2.553", "O -1.515 -1.612 2.185", "O 0.721 -1.091 3.460", "H -1.162 2.480 1.006", "H 2.236 0.774 1.361", "H 1.824 2.796 -0.188", "H 0.622 2.180 -2.801", "H 2.839 -0.097 -4.226", "H 3.691 0.328 -2.022", "H 2.495 -1.706 -2.475", "H -2.565 0.254 -2.615", "H -1.305 -0.096 -4.626", "H -1.247 -1.741 -2.878", "H 1.311 -1.850 3.587", "H 1.115 -1.567 0.291", "H -2.424 0.935 1.900", "H -3.892 0.461 2.121", "H -2.189 -0.916 2.453", "H -1.094 -1.186 1.201", "H 1.068 -0.621 2.663", "H -0.731 -1.510 2.809"], "intermediate 1": ["O -1.189 1.417 0.761", "Si 0.302 0.928 0.127", "O 1.405 0.166 1.171", "O 1.104 2.460 0.330", "Si 0.592 0.808 -2.210", "Si 2.657 -0.149 -2.775", "Si -1.138 -0.330 -3.306", "O 0.372 -1.795 -0.371", "O -0.560 -0.784 0.062", "O -3.087 0.311 2.399", "O -1.537 -1.740 2.118", "O 0.683 -1.297 3.377", "H -1.199 2.363 0.973", "H 2.183 0.708 1.370", "H 0.852 3.149 -0.301", "H 0.633 2.194 -2.774", "H 2.985 0.042 -4.216", "H 3.756 0.471 -1.983", "H 2.674 -1.611 -2.502", "H -1.089 -0.115 -4.780", "H -1.070 -1.795 -3.067", "H -2.468 0.148 -2.836", "H 0.629 -0.721 4.154", "H 1.118 -1.666 0.249", "H -3.060 0.770 3.253", "H -2.451 0.797 1.816", "H -2.217 -1.034 2.381", "H -1.141 -1.345 1.192", "H 1.007 -0.720 2.641", "H -0.747 -1.631 2.749"], "saddle 2": ["O -1.981 1.834 1.035", "Si -0.892 0.690 0.450", "O -1.596 -0.537 -0.546", "O -1.026 -0.384 1.834", "Si 1.472 0.698 0.568", "Si 2.112 -1.516 0.123", "Si 2.239 1.255 2.713", "O -1.896 2.200 -1.641", "O -0.654 1.747 -0.993", "O -2.047 -2.715 1.022", "O 0.654 0.969 -3.212", "O -0.884 -1.058 -2.797", "H -2.477 1.563 1.821", "H -1.834 -1.391 -0.098", "H -0.783 -0.019 2.697", "H 2.194 1.573 -0.401", "H 3.591 -1.691 0.111", "H 1.598 -1.961 -1.202", "H 1.556 -2.435 1.152", "H 1.501 0.474 3.743", "H 3.691 0.968 2.876", "H 2.029 2.700 3.003", "H -2.401 2.518 -0.866", "H -0.250 -0.311 -3.080", "H -1.626 -2.042 1.609", "H -1.369 -3.396 0.889", "H 0.397 1.538 -3.954", "H 0.264 1.389 -2.401", "H -0.352 -1.871 -2.750", "H -1.230 -0.791 -1.703"], "intermediate 2": ["O 0.415 1.293 -0.722", "Si 0.003 0.018 0.280", "O -1.659 1.067 0.751", "O 0.358 0.276 1.889", "Si -1.448 -1.689 -0.434", "Si -0.447 -3.057 -2.052", "Si -1.990 -2.974 1.450", "O 2.644 -0.580 0.301", "O 1.324 -1.075 -0.102", "O -1.233 3.292 2.054", "O 2.780 0.784 -2.087", "O 0.931 3.714 0.477", "H 1.199 1.132 -1.295", "H -1.511 1.912 1.294", "H 1.218 -0.086 2.152", "H -2.710 -1.122 -0.992", "H 0.193 -2.244 -3.122", "H -1.449 -3.947 -2.702", "H 0.594 -3.922 -1.438", "H -2.654 -2.142 2.488", "H -0.747 -3.542 2.040", "H -2.898 -4.105 1.117", "H 2.924 -0.107 -0.518", "H -0.952 3.138 2.969", "H 3.373 1.529 -2.271", "H 0.817 4.421 -0.176", "H 2.782 0.246 -2.895", "H -2.208 1.325 -0.006", "H -0.414 3.570 1.568", "H 0.765 2.874 -0.018"], "saddle 3": ["O -1.325 -0.243 0.864", "Si 0.356 0.050 1.245", "O 0.372 1.675 0.742", "O 0.484 0.395 2.873", "Si 1.799 -0.559 -0.655", "Si 0.339 -1.060 -2.420", "Si 3.049 1.350 -1.218", "O 0.792 -1.603 1.329", "O 0.122 -2.473 2.590", "O -0.880 2.781 -1.426", "O -2.055 -2.681 1.059", "O -2.872 1.313 -0.367", "H -1.705 -1.197 0.891", "H 0.099 2.316 1.419", "H 0.522 -0.408 3.418", "H 2.761 -1.687 -0.531", "H -0.505 -2.239 -2.085", "H -0.567 0.089 -2.683", "H 1.062 -1.364 -3.686", "H 2.187 2.398 -1.824", "H 3.711 1.935 -0.020", "H 4.121 1.023 -2.202", "H -1.969 0.428 0.391", "H 0.810 -3.158 2.646", "H -0.569 2.397 -2.260", "H -0.303 2.382 -0.730", "H -1.317 -2.854 1.701", "H -2.876 -2.809 1.560", "H -2.247 1.926 -0.842", "H -3.397 1.877 0.223"], "the products' complex": ["O -1.439 -0.142 0.528", "Si -0.318 0.369 1.616", "O -0.546 1.918 2.073", "O -0.447 -0.513 2.969", "Si 2.037 -0.301 -0.367", "Si 0.872 -1.945 -1.583", "Si 2.581 1.529 -1.739", "O 1.162 0.229 0.936", "O -0.693 -3.162 2.632", "O -0.487 3.605 -0.095", "O -2.439 -2.700 0.581", "O -1.529 1.484 -1.588", "H -2.119 -1.772 0.471", "H -0.497 2.600 1.361", "H -0.512 -1.505 2.896", "H 3.293 -0.903 0.159", "H 0.403 -3.041 -0.695", "H -0.301 -1.369 -2.290", "H 1.792 -2.522 -2.600", "H 1.376 2.020 -2.458", "H 3.133 2.652 -0.933", "H 3.596 1.123 -2.749", "H -1.519 0.390 -0.313", "H -1.138 -3.607 3.369", "H -1.061 4.387 -0.038", "H 0.387 3.952 -0.336", "H -1.359 -3.136 1.898", "H -2.189 -3.151 -0.240", "H -0.900 1.216 -2.276", "H -1.140 2.296 -1.190"], "saddle 4": ["O -0.049 3.010 -0.795", "Si -0.640 1.637 -0.041", "O -2.102 2.345 0.504", "O -0.047 1.423 1.534", "Si -1.938 -0.200 -1.067", "Si -1.065 -1.553 -2.764", "Si -2.729 -1.525 0.697", "O 2.060 1.044 -0.812", "O 0.471 0.532 -0.798", "O 1.603 -0.301 2.407", "O 1.310 -1.847 0.392", "O 3.629 0.864 1.377", "H 0.811 2.844 -1.214", "H -2.671 2.712 -0.186", "H -0.539 1.898 2.221", "H -3.127 0.493 -1.659", "H -0.471 -0.717 -3.844", "H -2.107 -2.415 -3.392", "H 0.002 -2.450 -2.247", "H -3.299 -0.686 1.786", "H -1.610 -2.320 1.275", "H -3.783 -2.486 0.265", "H 2.321 0.607 -1.640", "H 0.902 0.397 2.115", "H 0.949 -1.094 -0.133", "H 2.495 0.130 2.133", "H 0.594 -2.499 0.442", "H 1.481 -1.049 1.715", "H 4.401 0.297 1.223", "H 3.148 0.909 0.508"]}, "run_times": ["search by a learned potential (OrbMol-v2) plus a model of solvation (30 atoms): 1,240 s on 32 vCPUs (AMD EPYC).", "convergence of saddles, with the descents to their ends, by B3LYP-D4 in C-PCM water, in PySCF, 4 runs (30 atoms): 844 to 1,524 s each on 16 vCPUs (AMD EPYC, Intel Xeon).", "relaxation of the lowest candidates by B3LYP-D4 in C-PCM water, in PySCF, 4 runs (30 atoms): 453 to 951 s each on 16 vCPUs (AMD EPYC, Intel Xeon).", "vibrations by B3LYP-D4 in C-PCM water, in PySCF, 8 runs (30 atoms): 699 to 1,247 s each on 32 vCPUs (AMD EPYC, Intel Xeon).", "search by a learned potential (OrbMol-v2) plus a model of solvation, 3 runs (13 to 18 atoms): 121 to 199 s each on 16 vCPUs (AMD EPYC).", "relaxation of the lowest candidates by B3LYP-D4 in C-PCM water, in PySCF, 2 runs (17 to 18 atoms): 206 to 372 s each on 8 vCPUs (AMD EPYC).", "vibrations by B3LYP-D4 in C-PCM water, in PySCF, 2 runs (17 to 18 atoms): 234 to 281 s each on 16 vCPUs (AMD EPYC, Intel Xeon).", "relaxation of the lowest candidates by B3LYP-D4 in C-PCM water, in PySCF, 3 runs (3 to 13 atoms): 17 to 130 s each on 4 vCPUs (AMD EPYC).", "vibrations by B3LYP-D4 in C-PCM water, in PySCF, 3 runs (3 to 13 atoms): 7 to 184 s each on 4 vCPUs (AMD EPYC, Intel Xeon).", "search by a learned potential (OrbMol-v2) plus a model of solvation, 2 runs (3 to 4 atoms): 10 to 60 s each on 4 vCPUs (AMD EPYC).", "def2-TZVPD single points in PySCF, in four functionals in SMD water, and in ωB97M-V also in C-PCM and a vacuum, 8 runs (30 atoms): 819 to 1,138 s each on 8 vCPUs (AMD EPYC, Intel Xeon).", "def2-TZVPD single points in PySCF, in four functionals in SMD water, and in ωB97M-V also in C-PCM and a vacuum, 5 runs (3 to 18 atoms): 18 to 373 s each on 4 vCPUs (AMD EPYC, Intel Xeon)."]}